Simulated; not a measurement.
{"material": "amorphous SiO₂/largely crystalline HfO₂ with an oxide layer of 75% La and 25% Li", "family": "dipole layers between amorphous silica and largely crystalline hafnia", "design": {"dopant": "La", "codopant": "Li", "share": 25}, "added_cations_1e14_per_cm2": {"La": 5.44, "Li": 1.81}, "method": "Learned potentials made this structure. NEP89 quenched the two films, and PET-MAD relaxed them, and then, with every mass set to 25 u, melted the middle of the stack at 5000 K, held it at 3200 K for 4.5 ps, cooled it to 1400 K in 9 ps and then to 100 K, and relaxed it. r²SCAN at 500 eV (PAW, Γ point, dipole correction) then relaxed it for up to 12 steps, towards 0.12 eV/Å. Atoms tagged 0 stayed where the potentials put them, and those tagged 2 moved as one body. The undoped stacks' and crystalline oxides' values were calculated beforehand in the DFT code, with the same PAW files. A threshold shift is the vacuum step of a blank, which is the same stack with a layer of HfO₂, less this stack's.", "check_against_measurements": "This method missed its check: for six elements, differences between mean shifts were 0.32 V off, where 0.25 was allowed and predicting no change gives 0.44. That supports a large change's direction, and not its size. The other quantities are unchecked. No measured shift was compared for Li.", "limits": "There is no silicon channel, gate metal or fixed charge, and the layer was put at the interface by hand. The potentials have no explicit long-range electrostatics. PET-MAD's energies favour large dipoles more than r²SCAN's do, so it probably exaggerates differences between layers. The slab's free faces can set its gap. The melt's height is fixed by an assumed volume for each oxide, which the added thickness mostly repeats.", "note": "This is one small glass. Its step scatters from glass to glass by 0.6 to 1.2 V, depending on the layer, so only the mean of many is a prediction. A state's shares are as the DFT code divides it among the atoms, and another division would give other shares.", "zero_of_the_shifts": "The blank only adds HfO₂ to HfO₂, which should shift nothing, yet its vacuum step lies 0.26 ± 0.05 V from that of the stack with no layer, for an unknown cause. So the zero of these shifts is unsure by about that much, and those from the blank were mostly more negative than the measured ones.", "threshold_shift_of_all_cells_V": {"mean": -0.738, "standard_error": 0.068, "cells": 127, "mean_from_the_stack_with_no_layer": -0.471}, "r2SCAN": {"vacuum_step_hafnia_less_silica_eV": -0.704, "slab_gap_eV": 4.191, "highest_filled_state_shares": {"O": 0.9, "Si": 0.01, "Hf": 0.01, "Li": 0.0, "La": 0.08}, "lowest_empty_state_shares": {"O": 0.39, "Si": 0.0, "Hf": 0.4, "Li": 0.0, "La": 0.22}, "threshold_shift_V": -0.855, "largest_force_left_eV_per_angstrom": 0.047, "dopants": {"La": {"effective_coordination_number": 5.63, "oxygen_bond_angstrom": 2.457, "share_of_its_oxygens_on_Si": 0.36, "share_of_its_oxygens_on_Hf": 0.75}, "Li": {"effective_coordination_number": 2.88, "oxygen_bond_angstrom": 2.033, "share_of_its_oxygens_on_Si": 0.83, "share_of_its_oxygens_on_Hf": 0.17}}, "Si_O_Si_bridges": 43, "oxygens_on_one_Si": 11, "O_O_bonds": 0}, "structure_from_the_learned_potentials": {"cell_angstrom": [10.5, 10.5, 29.0], "elements": "O O Si O O O O Si Si O O Si O O O Si O O Si Si Si O O Si O O O Si O O Si Si O O O O O Si Si O O O Si Si O O Si O O Si O O O O O O O O O Si O Si Si O O O O Si Si O O Si O Hf O Hf O Hf Hf O O Hf Hf O O O O Hf O O O O O O O Hf O Hf O Hf O Hf O O Hf O O Hf O O O Hf O Hf O O O O O Hf O O O Hf O O O O Hf Hf O Hf Hf Hf O O O Hf O O O O O Hf Li La O La La O La O O O O La O O O Li O La", "tags": "011101000101001110010010000011001100010010101110111010100001101011110111112211121121222211222112111112122111222222221111121112121221121222211222111111111111111111", "positions_angstrom": [[2.293, 9.936, 7.192], [7.646, 1.258, 10.308], [1.37, 9.438, 10.984], [2.488, 5.785, 10.459], [10.026, 10.475, 7.398], [0.981, 6.42, 14.918], [7.614, 9.796, 6.089], [3.198, 8.731, 6.598], [0.568, 2.601, 8.666], [4.571, 9.424, 13.024], [9.346, 1.275, 5.301], [4.214, 10.345, 11.764], [1.461, 1.271, 8.673], [9.196, 4.045, 5.432], [8.334, 5.085, 13.645], [6.818, 5.556, 9.86], [8.038, 5.855, 10.987], [6.15, 9.936, 8.244], [1.002, 10.329, 8.092], [8.898, 4.994, 12.118], [3.392, 6.002, 7.474], [3.493, 7.612, 7.751], [1.727, 0.672, 14.714], [0.441, 7.893, 5.798], [5.853, 1.203, 6.283], [0.282, 7.858, 7.439], [1.754, 5.787, 7.541], [6.083, 5.442, 6.74], [10.466, 5.416, 12.049], [5.417, 10.447, 10.634], [0.398, 6.431, 8.25], [9.341, 2.633, 6.221], [5.593, 6.292, 10.578], [3.798, 3.485, 10.787], [2.081, 8.043, 5.526], [0.166, 2.857, 7.124], [4.703, 9.292, 6.116], [2.924, 4.405, 9.779], [6.062, 10.117, 6.628], [10.09, 9.16, 5.217], [3.908, 1.335, 12.279], [6.029, 2.026, 8.744], [4.998, 3.85, 14.862], [9.2, 10.286, 5.992], [0.805, 9.518, 9.477], [1.548, 3.684, 9.321], [0.757, 10.305, 13.722], [9.614, 5.577, 7.654], [8.66, 3.349, 11.709], [3.642, 2.94, 12.327], [9.689, 2.585, 9.498], [6.267, 6.156, 8.183], [3.791, 3.172, 15.687], [4.55, 5.86, 6.273], [0.787, 0.042, 12.073], [10.116, 6.56, 5.286], [7.469, 5.895, 5.967], [5.995, 3.833, 6.744], [8.076, 2.392, 7.201], [6.316, 0.62, 9.496], [3.483, 7.48, 14.65], [9.087, 5.544, 6.078], [8.262, 2.814, 10.199], [3.85, 4.76, 8.444], [9.738, 0.214, 14.133], [7.868, 3.553, 17.534], [2.984, 9.663, 10.933], [1.141, 6.374, 11.281], [6.465, 2.39, 7.226], [7.28, 3.99, 9.559], [0.253, 6.433, 9.799], [1.982, 7.303, 13.995], [6.214, 9.861, 20.09], [4.46, 0.832, 19.588], [4.6, 0.561, 21.774], [8.092, 1.823, 23.353], [4.975, 5.471, 15.029], [3.089, 3.52, 17.972], [6.478, 1.919, 17.041], [6.338, 2.974, 23.782], [6.771, 1.667, 19.25], [3.941, 6.507, 16.568], [9.838, 4.408, 22.25], [2.706, 1.925, 19.563], [4.6, 5.811, 21.768], [9.845, 0.532, 23.727], [1.089, 0.566, 21.769], [4.594, 7.07, 23.35], [7.768, 8.804, 18.297], [2.408, 8.127, 16.774], [9.848, 8.224, 23.78], [8.096, 8.539, 21.967], [4.597, 8.538, 21.961], [4.266, 9.922, 18.185], [4.793, 4.98, 17.72], [4.593, 1.823, 23.353], [8.157, 0.703, 17.292], [4.883, 5.537, 19.634], [6.945, 7.917, 13.989], [8.353, 4.481, 15.617], [2.765, 9.922, 20.21], [1.09, 1.824, 23.352], [0.618, 7.444, 18.691], [1.089, 3.29, 21.96], [1.092, 7.074, 23.347], [9.612, 1.752, 19.404], [5.474, 7.982, 16.644], [8.149, 3.322, 19.484], [6.349, 0.533, 23.724], [4.592, 3.285, 21.958], [2.842, 5.781, 23.712], [9.845, 9.66, 22.253], [8.088, 5.816, 21.769], [2.841, 4.404, 22.248], [8.09, 3.289, 21.962], [1.084, 5.814, 21.767], [1.204, 10.312, 18.138], [3.175, 4.478, 19.856], [4.686, 2.154, 18.004], [8.14, 0.072, 19.326], [2.352, 5.269, 16.914], [2.842, 8.221, 23.778], [1.464, 2.66, 17.184], [2.26, 8.603, 18.705], [9.49, 4.651, 20.049], [6.343, 5.781, 23.726], [6.478, 3.333, 15.416], [6.342, 8.223, 23.783], [0.308, 7.222, 16.667], [6.348, 9.656, 22.256], [8.1, 0.566, 21.771], [0.981, 0.925, 19.742], [5.752, 8.452, 18.593], [6.341, 4.408, 22.252], [6.43, 4.285, 20.145], [9.84, 2.975, 23.78], [2.842, 0.532, 23.72], [8.094, 7.071, 23.354], [2.841, 2.972, 23.778], [5.88, 0.421, 15.852], [9.818, 9.724, 20.151], [1.095, 8.54, 21.956], [9.839, 5.782, 23.722], [2.846, 9.656, 22.253], [9.327, 1.417, 12.681], [1.516, 3.937, 14.99], [2.223, 6.418, 12.691], [10.428, 1.031, 16.444], [8.88, 6.962, 19.736], [9.178, 6.006, 16.646], [3.831, 9.92, 15.391], [6.463, 6.901, 19.604], [0.911, 8.007, 11.497], [9.742, 3.198, 15.329], [2.239, 3.278, 12.974], [5.346, 6.972, 13.008], [3.924, 7.282, 18.83], [9.945, 8.866, 16.256], [1.378, 8.81, 13.964], [5.145, 7.525, 9.129], [4.869, 3.584, 13.242], [7.677, 9.103, 15.647]]}, "structure_after_r2SCAN": {"cell_angstrom": [10.5, 10.5, 29.0], "elements": "O O Si O O O O Si Si O O Si O O O Si O O Si Si Si O O Si O O O Si O O Si Si O O O O O Si Si O O O Si Si O O Si O O Si O O O O O O O O O Si O Si Si O O O O Si Si O O Si O Hf O Hf O Hf Hf O O Hf Hf O O O O Hf O O O O O O O Hf O Hf O Hf O Hf O O Hf O O Hf O O O Hf O Hf O O O O O Hf O O O Hf O O O O Hf Hf O Hf Hf Hf O O O Hf O O O O O Hf Li La O La La O La O O O O La O O O Li O La", "tags": "011101000101001110010010000011001100010010101110111010100001101011110111112211121121222211222112111112122111222222221111121112121221121222211222111111111111111111", "positions_angstrom": [[2.293, 9.936, 7.192], [7.678, 1.269, 10.27], [1.435, 9.432, 10.917], [2.504, 5.757, 10.444], [10.026, 10.475, 7.398], [0.816, 6.584, 14.726], [7.614, 9.796, 6.089], [3.198, 8.731, 6.598], [0.568, 2.601, 8.666], [4.57, 9.426, 12.962], [9.346, 1.275, 5.301], [4.232, 10.348, 11.704], [1.461, 1.271, 8.673], [9.196, 4.045, 5.432], [8.158, 5.248, 13.482], [6.804, 5.554, 9.796], [8.071, 5.937, 10.818], [6.15, 9.936, 8.244], [1.002, 10.329, 8.092], [8.838, 5.1, 12.015], [3.392, 6.002, 7.474], [3.493, 7.612, 7.751], [1.672, 0.806, 14.572], [0.441, 7.893, 5.798], [5.853, 1.203, 6.283], [0.282, 7.858, 7.439], [1.754, 5.787, 7.541], [6.083, 5.442, 6.74], [10.428, 5.444, 12.029], [5.468, 10.469, 10.636], [0.398, 6.431, 8.25], [9.341, 2.633, 6.221], [5.578, 6.253, 10.559], [3.808, 3.395, 10.669], [2.081, 8.043, 5.526], [0.166, 2.857, 7.124], [4.703, 9.292, 6.116], [2.921, 4.378, 9.752], [6.062, 10.117, 6.628], [10.09, 9.16, 5.217], [3.868, 1.313, 12.255], [6.029, 2.026, 8.744], [4.919, 3.961, 14.69], [9.2, 10.286, 5.992], [0.829, 9.467, 9.431], [1.538, 3.702, 9.285], [0.724, 10.444, 13.552], [9.614, 5.577, 7.654], [8.62, 3.436, 11.695], [3.597, 2.916, 12.215], [9.696, 2.629, 9.5], [6.267, 6.156, 8.183], [3.677, 3.334, 15.493], [4.55, 5.86, 6.273], [0.876, 0.087, 11.925], [10.116, 6.56, 5.286], [7.469, 5.895, 5.967], [5.995, 3.833, 6.744], [8.076, 2.392, 7.201], [6.353, 0.628, 9.486], [3.4, 7.543, 14.505], [9.087, 5.544, 6.078], [8.268, 2.824, 10.199], [3.85, 4.76, 8.444], [9.712, 0.385, 13.952], [7.792, 3.669, 17.316], [3.054, 9.642, 10.814], [1.155, 6.351, 11.259], [6.465, 2.39, 7.226], [7.263, 3.983, 9.546], [0.267, 6.435, 9.795], [1.903, 7.41, 13.852], [6.085, 9.994, 19.851], [4.325, 0.953, 19.347], [4.474, 0.706, 21.534], [7.966, 1.967, 23.112], [4.968, 5.576, 14.867], [2.965, 3.652, 17.735], [6.37, 2.036, 16.84], [6.212, 3.118, 23.541], [6.66, 1.795, 19.024], [3.853, 6.629, 16.385], [9.712, 4.553, 22.01], [2.577, 2.066, 19.318], [4.474, 5.955, 21.528], [9.719, 0.677, 23.487], [0.963, 0.711, 21.529], [4.468, 7.215, 23.11], [7.65, 8.941, 18.062], [2.28, 8.243, 16.578], [9.722, 8.368, 23.54], [7.97, 8.683, 21.726], [4.471, 8.682, 21.721], [4.13, 10.039, 17.952], [4.694, 5.078, 17.508], [4.467, 1.967, 23.113], [8.06, 0.845, 17.07], [4.765, 5.665, 19.404], [7.029, 7.969, 13.791], [8.234, 4.595, 15.435], [2.642, 10.063, 19.978], [0.964, 1.968, 23.111], [0.502, 7.564, 18.492], [0.963, 3.435, 21.72], [0.966, 7.218, 23.106], [9.5, 1.88, 19.177], [5.372, 8.126, 16.405], [8.034, 3.445, 19.275], [6.223, 0.677, 23.484], [4.466, 3.429, 21.718], [2.716, 5.926, 23.472], [9.719, 9.805, 22.013], [7.962, 5.961, 21.529], [2.715, 4.548, 22.007], [7.964, 3.434, 21.722], [0.958, 5.958, 21.526], [1.113, 10.44, 17.914], [3.048, 4.624, 19.62], [4.562, 2.272, 17.782], [8.028, 0.2, 19.089], [2.254, 5.412, 16.666], [2.716, 8.365, 23.538], [1.324, 2.84, 16.923], [2.138, 8.72, 18.493], [9.371, 4.777, 19.815], [6.217, 5.926, 23.486], [6.393, 3.42, 15.22], [6.216, 8.367, 23.543], [0.18, 7.35, 16.476], [6.222, 9.801, 22.015], [7.974, 0.71, 21.531], [0.87, 1.06, 19.515], [5.646, 8.586, 18.351], [6.215, 4.552, 22.012], [6.311, 4.412, 19.911], [9.714, 3.119, 23.54], [2.716, 0.676, 23.48], [7.968, 7.215, 23.114], [2.715, 3.117, 23.538], [5.777, 0.558, 15.655], [9.7, 9.851, 19.914], [0.969, 8.685, 21.716], [9.713, 5.927, 23.482], [2.72, 9.801, 22.013], [9.178, 2.158, 13.246], [1.42, 4.121, 14.716], [2.187, 6.351, 12.675], [10.342, 1.156, 16.247], [8.761, 7.092, 19.487], [9.076, 6.099, 16.466], [3.703, 10.026, 15.251], [6.35, 7.025, 19.345], [1.009, 7.999, 11.466], [9.577, 3.288, 14.947], [2.165, 3.287, 12.775], [5.363, 7.03, 12.916], [3.818, 7.405, 18.592], [9.836, 8.995, 16.066], [1.378, 8.951, 13.84], [5.081, 7.518, 9.188], [4.8, 3.643, 13.086], [7.58, 9.271, 15.403]]}, "run_times": ["melt and quench of 2 cells with the learned potential PET-MAD, 64 runs (162 atoms): 2,010 to 5,324 s each on 4 vCPUs (AMD EPYC, Intel Xeon).", "r²SCAN relaxation, 127 runs (162 atoms): 122 to 1,111 s each on 16 vCPUs (AMD EPYC, Intel Xeon).", "HSE06 single point, 4 runs (162 atoms): 418 to 564 s each on 16 vCPUs (AMD EPYC)."]}